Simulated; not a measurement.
{"formula": "KTi2Br6", "space_group": "C2/m", "property": "relaxed structure and formation energy", "method": {"name": "r²SCAN+U+rVV10 (U = 1.4 eV on Ti)", "program": "dft", "known_error": "On oxides and halides with a U in our tests, it missed measured formation enthalpies by 0.03 eV per atom and volumes by 2% on average. Its competing phases and elements may have used any of our builds. Put on one zero, their energies agreed within 0.13 meV per atom in nine of ten, but about one magnetic run in fifty ended in another state."}, "notes": ["A learned potential took the relaxation's first steps, and DFT finished it. No distortion of lower symmetry was looked for, except any that an order of spins or orbitals brings, so the crystal may be unstable against one.", "The hull is built from a list of measured and predicted phases of these elements, in the same method. Most of those were relaxed by a learned potential and then loosely by DFT, which in a few left the potential's cell as it was.", "The energies of the metals with a U, and of O₂, F₂ and Cl₂, each have a shift that is fitted to measured formation enthalpies.", "A label such as Br1 counts that element's sites, in the structure's order.", "The formation energy is relative to bcc K, Ti's fitted energy and solid Br₂.", "Our list of phases has no other structure of this formula, so none was compared.", "In our tests on five chlorides and bromides, the gap in r²SCAN with a U was up to 1.5 eV too narrow.", "r²SCAN+U+rVV10 can choose the wrong magnetic order, or give one to a crystal that really has none.", "With a U, an order of the d orbitals can distort a crystal far more than it really does."], "caution": "Some of these results are doubtful; see the notes after them.", "structure": {"cell": {"a": 6.793, "b": 11.47, "c": 7.301, "beta": 90.41}, "sites": [["K", "2a", 0, 0, 0], ["Ti", "4h", 0, 0.341, 0.5], ["Br", "4i", 0.3705, 0, 0.7253], ["Br", "8j", 0.173, 0.1761, 0.2997]], "relaxed_in": "r²SCAN+U+rVV10 (U = 1.4 eV on Ti)", "before_relaxation": {"source": "a calculated one from the Alexandria database", "space_group": "P-31m", "cell": {"a": 6.646, "c": 7.75}, "sites": [["K", "1a", 0, 0, 0], ["Ti", "2d", "1/3", "2/3", 0.5], ["Br", "6k", 0.3527, 0, 0.3036]]}}, "values": {"formation_energy_eV_per_atom": -1.551, "energy_above_hull_meV_per_atom": 20, "band_gap_eV": 0.4, "gap_is_direct": false, "least_direct_gap_eV": 0.45, "density_g_per_cm3": 3.59, "volume_Å3_per_atom": 31.6, "magnetic_order": "ferromagnetic", "kind_of_order_is_decided_in_this_method": false, "net_moment_μB_per_formula_unit": 3.0, "dimensions_of_bonding": 3, "is_polar": false, "nearest_neighbours_Å": {"Ti–Br": 2.61, "K–Br": 3.2}, "neighbours": {"K": "6 Br (4 at 3.20 and 2 at 3.23 Å) [KBr₆ octahedron, angles 78 to 102°]", "Ti": "6 Br (2 at 2.61, 2 at 2.66 and 2 at 2.67 Å) [TiBr₆ octahedron, angles 83 to 97°]", "Br1": "2 Ti at 2.61 Å (89° apart) and 1 K at 3.23 Å", "Br2": "2 Ti at 2.66 and 2.67 Å (97° apart) and 1 K at 3.20 Å"}, "shortest_distances_of_other_pairs_Å": {"Ti–Ti": 3.65}, "lowest_mixture_of_other_formulas": [{"formula": "K3Ti2Br9", "space_group": "P2_1", "share_of_atoms": 0.518, "formation_energy_eV_per_atom": -1.679, "structure_is_by_analogy": true}, {"formula": "TiBr2", "space_group": "P-3m1", "share_of_atoms": 0.333, "formation_energy_eV_per_atom": -1.465, "structure_is_from": "the Materials Project"}, {"formula": "TiBr3", "space_group": "P-1", "share_of_atoms": 0.148, "formation_energy_eV_per_atom": -1.432, "structure_is_from": "the Materials Project"}], "energy_above_that_mixture_meV_per_atom": 20}, "notes_on_the_results": {"notes": ["The crystal's relaxation began in space group P-31m with 9 atoms in the primitive cell, and didn't keep that symmetry.", "Through its 6 Br, Ti shares edges with 3 Ti. That count leaves out K.", "The magnetic order is undecided, since the lowest states are too close to rank with confidence.", "Occupations of the d shells' natural orbitals, out of 1 for each spin, with U = 1.4 eV on Ti: Ti, majority 0.99, 0.57, 0.21, 0.18, 0.07 and minority 0.18, 0.17, 0.06, 0.05 × 2.", "The electrons with a U may settle in several states, and this is the lowest that a search found in this cell. The orbitals with a U have less symmetry than the starting structure, and the atoms were free to follow.", "The band gap is indirect, from the zone-boundary point k = (0.5, 0.5, −0.5) to the zone-boundary point k = (0, 0, 0.5). Both edges of the gap belong to the majority spin. The least direct gap within one spin lies at the zone-boundary point k = (0, 0, 0.5). Here k is in the reciprocal axes of the conventional cell."]}, "run_times": {"relaxation_and_ground_state": ["The learned potential PET-MAD, first guess at the structure, which DFT may not use (9 atoms): 17 s on 4 vCPUs (AMD EPYC).", "r²SCAN+U+rVV10 single point, 5 runs (9 atoms, spin-polarised): from 46 s to 1.9 min (both of those: 48 k-points) on 4 vCPUs (Intel Xeon), summing to 6.1 min.", "r²SCAN+U+rVV10 search for the lowest filling of the orbitals, 3 runs (9 atoms, 12 k-points, spin-polarised, light settings): 20 s to 2.5 min each on 4 vCPUs (Intel Xeon), summing to 5.0 min.", "r²SCAN+U+rVV10 single point, 11 runs (9 atoms): from 8 s (45 k-points, light settings) to 66 s (48 k-points, spin-polarised) on 4 vCPUs (Intel Xeon), summing to 3.7 min.", "r²SCAN+U+rVV10 single point, 12 runs (spin-polarised): from 6 s (18 atoms, 24 k-points, light settings) to 21 s (36 atoms, 16 k-points, light settings) on 16 vCPUs, summing to 2.7 min.", "r²SCAN+U+rVV10 relaxation, 9 runs (spin-polarised): from 11 s (9 atoms, 144 k-points, 2 steps) to 5.8 min (36 atoms, 48 k-points, 2 steps) on 16 vCPUs, summing to 13 min.", "r²SCAN+U+rVV10 single point with band energies, 2 runs (9 atoms, 192 k-points, spin-polarised): 28 s (bands at 132 k-points) and 29 s (bands at 65 k-points) on 16 vCPUs (Intel Xeon).", "Together these used 5.5 vCPU-hours."]}}